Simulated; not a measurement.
{"formula": "La2MgPd4Al3", "space_group": "P-4m2", "property": "surface energy and work function", "of": {"face": "(1 1 2)", "termination": "Al, with Pd at 0.11 Å beneath it as cut"}, "method": {"name": "r²SCAN on a slab", "program": "dft", "known_error": "In our r²SCAN tests, work functions were 0.2 eV too low on average and up to 0.7 (37 faces of 16 crystals), and five elements' mean surface energies within 21% of measurement; compounds' are untested."}, "notes": ["The surface stress is rough: in our test on one face of a metal, it went from 0.8 to 1.9 N/m with the mesh and the thickness.", "The cut breaks 10.6 La–Pd (3.34 to 3.36 Å), 7.9 La–Al (3.38 to 3.47 Å), 7.9 Pd–Al (2.52 to 2.63 Å), 2.6 La–Mg (3.47 Å), 2.6 Mg–Al (3.12 Å) and 2.6 Mg–Pd (2.63 Å) bonds per nm², for the two new faces together.", "The slab is bare and stoichiometric. A learned potential (PET-OMat) chose its cut and starting positions, from which r²SCAN relaxed it. A reconstruction may have been missed, and no other thickness was tried."], "structure": {"cell": {"a": 4.411, "c": 10.371}, "sites": [["La", "2g", 0, 0.5, 0.258], ["Mg", "1a", 0, 0, 0], ["Pd", "1c", 0.5, 0.5, 0.5], ["Pd", "1d", 0, 0, 0.5], ["Pd", "2g", 0, 0.5, 0.8616], ["Al", "1b", 0.5, 0.5, 0], ["Al", "2g", 0, 0.5, 0.6169]], "relaxed_in": "r²SCAN", "starting_structure": "a calculated one from the Alexandria database", "slab": {"atoms": 40, "thickness_A": 10.7, "surface_cell": {"a": 6.24, "b": 12.1, "gamma": 90.0}}}, "values": {"surface_energy_J_per_m2": 1.09, "work_function_eV": 3.58, "tensile_surface_stress_averaged_over_directions_N_per_m": 1.0, "outer_atoms_move_out_from_slab_middle_A": {"Al": -0.17}}, "ground_state": {"method": "r²SCAN", "program": "dft", "energy_above_hull_meV_per_atom": 22, "magnetic_order": "none"}, "run_times": {"this_property": ["The learned potential PET-OMat, first guess at the structure, which DFT may not use (10 atoms): 7 s on 4 vCPUs (AMD EPYC).", "The learned potential PET-OMat, screening and relaxations of candidate slabs, 3 runs (at most 112 atoms): from 33 s (1 face) to 4.7 min (13 faces) on 16 vCPUs (AMD EPYC), summing to 6.0 min.", "r²SCAN relaxation in a fixed cell, 4 runs (cell with vacuum): from 19 s (10 atoms, 81 k-points, 5 steps) to 64 s (30 atoms, 36 k-points, 7 steps) on 16 vCPUs (AMD EPYC), summing to 2.7 min.", "r²SCAN single point, 7 runs: from 11 s (10 atoms, 1,183 k-points) to 56 s (40 atoms, 45 k-points, cell with vacuum) on 16 vCPUs, summing to 4.4 min.", "r²SCAN single point (10 atoms, 169 k-points, cell with vacuum): 70 s on 4 vCPUs (Intel Xeon).", "Together these used 3.6 vCPU-hours.", "These runs were for 4 cuts of its faces together."]}}